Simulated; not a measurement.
{"formula": "SrMg4Cu", "space_group": "Pmma", "property": "relaxed structure and formation energy", "method": {"name": "r²SCAN", "program": "dft", "known_error": "On alloys and other crystals with few anions or none in our tests, it missed measured formation enthalpies by 0.05 eV per atom and volumes by 1.5% on average. Its competing phases and elements may have used any of our builds. Put on one zero, their energies agreed within 0.13 meV per atom in nine of ten, but about one magnetic run in fifty ended in another state."}, "notes": ["A learned potential took the relaxation's first steps, and DFT finished it. No distortion of lower symmetry was looked for, except any that an order of spins or orbitals brings, so the crystal may be unstable against one.", "The hull is built from a list of measured and predicted phases of these elements, in the same method. Most of those were relaxed by a learned potential and then loosely by DFT, which in a few left the potential's cell as it was.", "In our tests the cohesive energies of 22 transition metals missed by 0.4 eV per atom on average, and a compound carries its elements' errors in proportion.", "The states at the Fermi level are averaged over about 0.1 eV.", "A label such as Mg1 counts that element's sites, in the structure's order.", "The formation energy is relative to fcc Sr (ferromagnetic in r²SCAN, unlike the real metal; the moments lower that metal by about 8 meV per Sr atom), hcp Mg and fcc Cu.", "Our list of phases has no other structure of this formula, so none was compared."], "values": {"formation_energy_eV_per_atom": -0.079, "energy_above_hull_meV_per_atom": 24, "cohesive_energy_eV_per_atom": 2.17, "band_gap_eV": 0.0, "states_at_fermi_level_per_eV_per_atom": 0.48, "unenhanced_sommerfeld_coefficient_mJ_per_K2_per_mol_of_atoms": 1.13, "density_g_per_cm3": 2.79, "volume_Å3_per_atom": 24.67, "magnetic_order": "none", "dimensions_of_bonding": 3, "is_polar": false, "nearest_neighbours_Å": {"Mg–Cu": 2.64, "Sr–Cu": 3.18}, "neighbours": {"Sr": "1 Cu at 3.18 Å and 12 Mg at 3.57 to 3.86 Å", "Mg1": "2 Cu at 2.64 Å (180° apart), 8 Mg (4 at 3.09 and 4 at 3.18 Å) and 2 Sr at 3.86 Å", "Mg2": "2 Cu at 2.81 Å, 8 Mg (2 at 3.04, 4 at 3.09 and 2 at 3.39 Å) and 2 Sr at 3.57 Å [distorted cuboctahedron]", "Mg3": "2 Cu at 2.80 Å, 6 Mg at 3.04 to 3.51 Å and 4 Sr (2 at 3.60 and 2 at 3.64 Å)", "Cu": "8 Mg (2 at 2.64, 4 at 2.80 and 2 at 2.81 Å) and 1 Sr at 3.18 Å"}, "lowest_mixture_of_other_formulas": [{"formula": "Mg2Cu", "space_group": "Fddd", "share_of_atoms": 0.5, "formation_energy_eV_per_atom": -0.095, "structure_is_from": "the Materials Project"}, {"formula": "SrMg2", "space_group": "P6_3/mmc", "share_of_atoms": 0.5, "formation_energy_eV_per_atom": -0.111, "structure_is_from": "the Materials Project"}], "energy_above_that_mixture_meV_per_atom": 24}, "structure": {"cell": {"a": 8.762, "b": 4.32, "c": 7.823}, "sites": [["Sr", "2e", 0.25, 0, 0.4058], ["Mg", "2a", 0, 0, 0], ["Mg", "2f", 0.25, 0.5, 0.0422], ["Mg", "4j", 0.0677, 0.5, 0.7113], ["Cu", "2e", 0.25, 0, 0.8124]], "relaxed_in": "r²SCAN", "before_relaxation": {"source": "a calculated one from the Alexandria database", "space_group": "Pmma", "cell": {"a": 8.802, "b": 4.394, "c": 7.717}, "sites": [["Sr", "2e", 0.25, 0, 0.4054], ["Mg", "2a", 0, 0, 0], ["Mg", "2f", 0.25, 0.5, 0.0452], ["Mg", "4j", 0.0649, 0.5, 0.7102], ["Cu", "2e", 0.25, 0, 0.813]]}}, "notes_on_the_results": {"notes": ["The relaxed crystal is itself among the listed phases, one from Alexandria.", "No moments survive from a start with parallel spins."]}, "run_times": {"relaxation_and_ground_state": ["The learned potential PET-MAD, first guess at the structure, which DFT may not use (12 atoms): 13 s on 4 vCPUs (AMD EPYC).", "r²SCAN single point, 3 runs (12 atoms): from 10 s (108 k-points, light settings) to 23 s (108 k-points, spin-polarised, light settings) on 4 vCPUs (AMD EPYC), summing to 51 s.", "r²SCAN single point (12 atoms, 320 k-points): 11 s on 16 vCPUs (AMD EPYC).", "r²SCAN relaxation, 2 runs (12 atoms, 4 steps): 7 s (144 k-points) and 14 s (320 k-points) on 16 vCPUs (AMD EPYC).", "r²SCAN single point with band energies (12 atoms, 160 k-points, bands at 156 k-points): 13 s on 16 vCPUs (AMD EPYC).", "Together these used 16 vCPU-minutes."]}}